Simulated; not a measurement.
{"formula": "Sr5Sn2Bi", "space_group": "I4/mcm", "property": "Mössbauer parameters", "of": {"nucleus": "119Sn"}, "method": {"name": "r²SCAN", "program": "dft", "known_error": "In our tests its isomer shifts missed 27 measured ones by 0.12 mm/s on average, and its splittings were typically a quarter off, and too large for tin(II)."}, "notes": ["The parameters are for atoms at rest. Velocities are for the γ ray of 23.87 keV. The splitting has the sign of eQVzz, for the excited level's tabulated quadrupole moment Q of −132 mb (Stone, IAEA, INDC(NDS)-0833, 2021).", "The hyperfine field rests on the calculated magnetic order, leaves out its orbital and dipolar parts, and isn't given as a value. At Sb in Pd₂MnSb it was 15% too large (Phys. Rev. C 13, OSTI 7362589).", "The isomer shift is against CaSnO₃ or SnO₂, from the density at the nucleus by a straight line that is fitted to the measured shifts of 27 sites. How well it ranks similar crystals hasn't been tested.", "Spin–orbit coupling is left out, which can move the gradients at and beside Sn and Bi. In our tests it moved some heavy elements' by next to nothing, and Bi's in Bi₂Se₃ by over half.", "The gradients are those of the magnetic state, whose order, uneven filling of the orbitals or slight distortion can give a site a gradient or an asymmetry that the structure's symmetry forbids."], "caution": "The crystal's structure or ground state is in some doubt; see the notes after the results.", "structure": {"cell": {"a": 8.663, "c": 16.086}, "sites": [["Sr", "4c", 0, 0, 0], ["Sr", "16l", 0.169, 0.669, 0.1435], ["Sn", "8h", 0.3776, 0.8776, 0], ["Bi", "4a", 0, 0, 0.25]], "relaxed_in": "r²SCAN", "starting_structure": "a calculated one from the Alexandria database"}, "values": {"sites": {"Sn": {"isomer_shift_mm_per_s": 1.87, "quadrupole_splitting_mm_per_s": -1.82, "Vzz_1e21_V_per_m2": 21.8, "asymmetry": 0.23, "Vzz_axis": "at right angles to c (towards a neighbouring Sn)", "contact_hyperfine_field_T": null}}}, "ground_state": {"method": "r²SCAN", "program": "dft", "energy_above_hull_meV_per_atom": 0, "magnetic_order": "ferromagnetic", "kind_of_order_is_decided_in_this_method": false}, "notes_on_the_results": {"notes": ["At Sn the calculation gives a contact hyperfine field of +4.2 T, counted as positive along the crystal's net spin moment.", "By Löwdin's projections, Sn's valence shell holds 1.31 s and 3.23 p electrons, of which the p orbital along the axis of Vzz holds 0.84 electrons, and the two across it 1.20 each on average. These counts move charge from anions to cations, so they compare only between sites with like neighbours, and to about 0.03 electron. In our tests such counts followed large changes of a gradient, but not always those of about 10%. In a few test crystals an s electron was worth about +3.6 mm/s of shift, and a p electron −0.4.", "The remaining notes are on the crystal's structure and ground state.", "The magnetic order is undecided, since a rougher run with opposed spins, which are slight within the atomic spheres, ended near or below parallel spins and wasn't followed up. DFT often gives a metal weak moments that the real one lacks, so this one's may not be real."]}, "run_times": {"this_property": ["r²SCAN single point with electric field gradients, 2 runs (16 atoms, spin-polarised): 35 s (147 k-points) and 76 s (392 k-points) on 16 vCPUs (AMD EPYC).", "r²SCAN single point (16 atoms, 147 k-points, spin-polarised): 55 s on 16 vCPUs (AMD EPYC).", "Together these used 44 vCPU-minutes."]}}